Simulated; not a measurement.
{"formula": "MgTe", "space_group": "F-43m", "property": "point defect", "of": {"defect": "Te vacancy"}, "method": {"name": "HSE06 supercell at one k-point, with the atoms held where r²SCAN+rVV10 left them after a search in PBEsol, and corrected for its size", "program": "VASP 6.6.1, with our DFT code for the band gap and the permittivities, and pydefect 0.10.1 for the correction", "known_error": "Seven anion vacancies' levels were 0.5 eV from measured ones on average."}, "notes": ["Charges from +2 to −4 were calculated, in a supercell of 54 atoms whose images lie 13.7 Å apart. There, at one mean-value k-point, away from Γ, VASP relaxed 20 defect structures with PBEsol, and then, with r²SCAN+rVV10, the best at each charge that the defect held. A relaxation stops, often at its first step in the second functional, once it is predicted to gain under 4 meV more in the first or 8 meV in the second, and that gain is counted. One that runs out of steps may have up to 50 meV left. The size correction (after Kumagai and Oba) uses a static permittivity of 7.2.", "The remaining notes are on the crystal's structure and ground state.", "The gap in r²SCAN+rVV10 is typically 20 to 30% too narrow, by our tests.", "With spin–orbit coupling a gap in r²SCAN+rVV10 is usually too narrow, so it needn't be nearer the real one than the gap without."], "caution": "Some of these results are doubtful; see the notes after them.", "values": {"host_band_gap_eV": 3.33, "stable_charges": [2, 0, -1], "transition_levels": [{"charges": "+2/0", "above_valence_band_eV": 1.75, "below_conduction_band_eV": 1.58}, {"charges": "0/-1", "above_valence_band_eV": 2.94, "below_conduction_band_eV": 0.39}]}, "structure": {"cell": {"a": 6.441}, "sites": [["Mg", "4a", 0, 0, 0], ["Te", "4c", 0.25, 0.25, 0.25]], "relaxed_in": "r²SCAN+rVV10", "starting_structure": "a calculated one from the Open Quantum Materials Database"}, "ground_state": {"method": "r²SCAN+rVV10", "program": "our DFT code", "energy_above_hull_meV_per_atom": 0, "magnetic_order": "none"}, "notes_on_the_results": {"notes": ["VASP then ran HSE06 on five of the defect's structures and on the perfect cell, with the atoms held. Those are the states that were stable in r²SCAN or might become so, and the hybrid hasn't tested any other charge. The valence-band top is the perfect cell's highest level, moved by r²SCAN's step from its k-point to the true top, and the gap of 3.3 eV is HSE06's by our DFT code. These values leave out spin–orbit coupling, which narrows the ground state's gap by 0.26 eV.", "As the Fermi level rises through the gap, the defect's charge goes from +2 to 0, then −1. (+2/0) lies 1.75 eV above the valence-band top and 1.58 eV below the conduction-band bottom. It takes more than one electron at once (negative U), and there the charge +1 lies 0.16 eV higher. (0/−1) lies 2.94 eV above the valence-band top and 0.39 eV below the conduction-band bottom.", "Counting from the valence-band top, the study from r²SCAN+rVV10's energies, in the same gap, has (+2/0) at 1.61 eV; (0/−1) at 2.86 eV.", "At a charge of +2, its 4 nearest Mg (at first 2.79 Å away) move about 0.7 Å outwards. At a charge of 0, its 4 nearest Mg (at first 2.79 Å away) move about 0.35 Å inwards. At a charge of −1, with one unpaired electron and 39% of the atoms' spin on two Mg, its 4 nearest Mg (at first 2.79 Å away) move about 0.55 Å inwards.", "HSE06 often makes so wide a gap too narrow, by a few tenths of an eV or, in the widest, by over 2 eV, so levels may lie further from one edge or both than is given, and one just inside the true gap may be missed."]}, "run_times": {"this_property": ["Our DFT code, r²SCAN single point, 2 runs (2 atoms): 3 s (5×5×5 k-mesh) and 4 s (8×8×8 k-mesh) on 4 vCPUs (Intel Xeon).", "Our DFT code, r²SCAN single point with band energies, 3 runs (2 atoms): from 3 s (5×5×5 k-mesh, bands at 11 k-points) to 6 s (7×7×7 k-mesh, bands at 4 k-points) on 4 vCPUs, summing to 13 s.", "Our DFT code, HSE06 single point (2 atoms, 4×4×4 k-mesh): 6 s on 16 vCPUs (AMD EPYC).", "Our DFT code, r²SCAN DFPT Γ-point phonons, permittivity and Born charges with their ground state (2 atoms, 5×5×5 k-mesh, further k-points of its own for the field's response): 11 s on 4 vCPUs (AMD EPYC).", "pydefect, finite-size charge corrections, 27 runs: 2 to 3 s each on 4 vCPUs, summing to 72 s.", "Its runs, timed or not, include those on the perfect crystal, and the semilocal search for the defect's structures."]}}